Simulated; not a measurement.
{"formula": "Fe8GaGe2", "space_group": "Immm", "property": "plasma frequency and Fermi velocity", "method": {"name": "r²SCAN", "program": "The DFT code and BoltzTraP2 26.3.1", "known_error": "In our tests on 28 metals, its plasma frequencies missed the measured ones by 13% in the median and were mostly too high, most of all in the magnets Fe and FeSn, at 1.7 and 2.6 times the measured."}, "notes": ["BoltzTraP2 interpolated the bands from 1642 irreducible k-points. The sums over the Fermi surface are at 300 K, without spin–orbit coupling. The plasma frequency is Drude's, unscreened. All electrons are taken to have one mean free path λ, which isn't calculated. Correlations that make electrons heavier are left out.", "These are the figures of the magnetic order that is given, and can change much with that order.", "The remaining notes are on the crystal's structure and ground state.", "r²SCAN puts the magnetic metals Cr, Fe and Co too low in energy beside many of their compounds, so one that has been made can seem unstable, most of all where that element is among its competing phases.", "r²SCAN can give a metal moments that are too large, or that the real one lacks, and can choose the wrong order."], "structure": {"cell": {"a": 3.729, "b": 7.104, "c": 10.663}, "sites": [["Fe", "4g", 0, 0.269, 0], ["Fe", "4i", 0, 0, 0.161], ["Fe", "8l", 0, 0.2385, 0.3366], ["Ga", "2b", 0, 0.5, 0.5], ["Ge", "4j", 0.5, 0, 0.3278]], "relaxed_in": "r²SCAN", "starting_structure": "a calculated one from the Alexandria database"}, "values": {"plasma_frequency_eV": 4.39, "rms_fermi_velocity_1e5_m_per_s": 4.29, "resistivity_times_mean_free_path_1e-16_ohm_m2": 13.4, "lowest_plasma_frequency_eV": 4.1, "highest_plasma_frequency_eV": 4.65, "resistivity_times_mean_free_path_along_best_axis_1e-16_ohm_m2": 11.4, "resistivity_times_mean_free_path_along_worst_axis_1e-16_ohm_m2": 14.8, "spin_polarisation_of_current_percent": 71}, "ground_state": {"method": "r²SCAN", "program": "dft", "energy_above_hull_meV_per_atom": 97, "magnetic_order": "ferromagnetic"}, "notes_on_the_results": {"notes": ["The plasma frequency is 4.65 eV along b, 4.41 along a and 4.10 along c, with a root mean square of 4.39.", "The resistivity times λ is 11.4 × 10⁻¹⁶ Ω m² along a, 14.7 along c and 14.8 along b, with a harmonic mean of 13.4.", "The mean plasma frequency is 4.06 eV for the majority spin and 1.68 eV for the minority spin, which add in squares. In these sums the two spins have 0.23 and 0.28 states per eV and atom, with root-mean-square velocities of 5.91 and 2.21 × 10⁵ m/s. With one relaxation time, the current's spin polarisation is 71%, in favour of the majority spin."]}, "run_times": {"this_property": ["r²SCAN single point with band energies, 11 runs (11 atoms, 675 k-points, spin-polarised): from 25 s (bands at 98 k-points) to 49 s (bands at 410 k-points) on 16 vCPUs (AMD EPYC), summing to 7.5 min.", "BoltzTraP2, band interpolation and Boltzmann transport, 4 runs (11 atoms, 15 bands): from 17 s (98 irreducible k-points) to 37 s (1,642 irreducible k-points) on 4 vCPUs (AMD EPYC), summing to 99 s.", "Together these used 2.1 vCPU-hours."]}}